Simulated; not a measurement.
{"material": "amorphous Ge₁₂As₅Se₈₃", "family": "selector and phase-change alloys", "design": {"base": "Se", "second": "Ge", "second_percent": 12, "third": "As", "third_percent": 5, "fourth": null, "fourth_percent": 0}, "nominal_atomic_percent": {"As": 5.0, "Ge": 12.0, "Se": 83.0}, "method": "One cell of this glass, which learned potentials quenched from the melt and DFT then relaxed. One cell's values scatter about the glass's. The melts were cooled under a load, which was chosen to bring six trial glasses near their measured densities. So fast a quench leaves more disorder than a real glass has, and the composition may really crystallise or unmix. VASP then calculated the cells in r²SCAN+rVV10 at one k-point, without spin. A cell counts as relaxed if no force is over 0.15 eV/Å. A learned potential proposes how the ions follow a strain or a field, and directions in which it slides are pinned. That can leave one cell's modulus a fifth too high. The moduli are Voigt's averages, an upper bound. Neighbours are counted within 0.4 Å of the sum of their covalent radii but not across four-membered rings, and their means are over the atoms. The mean bond length averages each kind of bond's median. The formation energy is from the elements' crystals and molecules, whose runs had their own cutoff and k-meshes, with no correction. The electrons' responses are plain r²SCAN's. The spectrum is of independent electrons on a finer mesh, with the empty bands raised by HSE06's shift. Tauc's line is fitted where α is 100,000 to 400,000 per cm. The index is at 1550 nm, from that spectrum alone. The index leaves out the defects' absorption, below the Tauc gap or under 0.25 eV in r²SCAN. A nearly gapless cell's index can be a fifth from the others'.", "check_against_measurements": {"summary": "Against measurements on chalcogenide films and glasses, this method's mean error, and its root-mean-square error in a change, were: density 3% low and 4% (32 cases, and 1 with no value); Young's modulus 14% low and 20% (32 cases); index 7% high and 11% (18 cases); dielectric constant κ 4% high and 24% (8 cases, and 2 with no value); Tauc gap 22% low and 29% (27 cases). Over amorphous materials of all sorts, they were 1% high and 2% for 50 bond lengths, and 1% high and 13% for 53 coordination numbers. Between like materials the Tauc gap did no better than predicting no change. There were too few cases to judge dielectric constant κ. No formation energy or thermal conductivity was compared.", "properties": {"density": {"bar": "met", "least_change_taken_as_resolved": "10%"}, "Young's modulus": {"bar": "missed, with an error in a change of 20%, against a bar of 13% and 44% for predicting no change", "least_change_taken_as_resolved": "22%"}, "refractive index": {"bar": "missed, with an error in a change of 11%, against a bar of 3.5% and 22% for predicting no change", "least_change_taken_as_resolved": "13%"}, "mean bond length": {"bar": "missed, with an error in a change of 2.7% among films, against a bar of 2% and 22% for predicting no change", "least_change_taken_as_resolved": "4%"}, "mean coordination number": {"bar": "missed, with an error in a change of 13% (15% among films), against a bar of 10% and 69% for predicting no change", "least_change_taken_as_resolved": "17%"}}, "failed": {"Tauc gap, between like materials": "an error in a change of 29%, against a bar of 9% and 24% for predicting no change"}}, "atoms_in_the_cell": {"As": 4, "Ge": 12, "Se": 82}, "density_g_per_cm3": 4.258, "youngs_modulus_gpa": 15.27, "mean_coordination": 2.286, "mean_bond_length_angstrom": 2.379, "formation_energy_ev_per_atom": -0.022, "static_dielectric_constant": 8.579, "refractive_index": 2.66, "tauc_gap_ev": 1.463, "bulk_modulus_gpa": 12.189, "shear_modulus_gpa": 5.913, "electronic_dielectric_constant": 7.002, "hse06_gap_between_levels_at_gamma_ev": 1.323, "failures": [], "structure_from_the_learned_potential": {"cubic_cell_side_angstrom": 14.451, "positions_angstrom": {"As": [[10.214, 3.662, 6.944], [0.524, 6.609, 6.723], [3.651, 5.931, 2.445], [14.292, 3.717, 13.942]], "Ge": [[11.394, 13.853, 2.911], [1.96, 11.344, 12.17], [10.367, 8.312, 2.318], [13.204, 6.479, 0.981], [12.168, 7.32, 4.438], [6.306, 0.956, 1.248], [4.661, 8.954, 2.665], [11.893, 11.428, 10.096], [2.845, 5.842, 11.18], [9.757, 8.929, 8.889], [4.372, 2.257, 12.877], [13.773, 2.107, 2.877]], "Se": [[6.08, 14.412, 7.067], [11.351, 9.555, 4.07], [9.329, 14.247, 4.036], [12.653, 12.531, 14.224], [3.48, 3.906, 10.013], [12.611, 7.178, 6.755], [10.314, 6.194, 3.392], [1.188, 0.464, 13.268], [0.426, 0.019, 3.3], [7.94, 4.373, 6.444], [11.772, 8.291, 0.412], [11.018, 3.212, 11.079], [8.156, 6.715, 0.402], [5.612, 10.421, 1.05], [5.354, 1.806, 8.373], [8.076, 5.549, 11.637], [0.46, 6.736, 13.919], [5.198, 4.448, 13.253], [7.651, 2.959, 1.134], [6.837, 9.549, 5.265], [7.688, 6.309, 7.747], [6.113, 0.916, 11.972], [2.046, 3.519, 4.9], [2.615, 8.071, 1.939], [13.411, 3.95, 8.372], [11.231, 0.182, 7.277], [11.272, 9.877, 11.785], [10.567, 11.017, 8.151], [11.724, 1.486, 1.829], [5.38, 2.832, 3.959], [1.145, 12.094, 6.775], [11.414, 8.012, 10.354], [6.617, 10.537, 8.796], [7.793, 12.131, 13.524], [9.387, 1.53, 7.732], [1.356, 7.86, 8.588], [1.697, 8.443, 5.576], [10.771, 3.003, 4.676], [0.763, 6.923, 10.681], [11.426, 13.633, 10.86], [0.511, 12.894, 11.099], [0.381, 10.389, 5.322], [14.099, 6.805, 3.172], [2.825, 13.331, 5.683], [0.782, 9.899, 13.662], [7.696, 8.916, 10.114], [7.518, 3.658, 3.403], [3.077, 5.439, 13.553], [3.239, 5.565, 4.834], [4.713, 7.117, 10.462], [3.78, 11.958, 1.028], [12.172, 4.388, 0.419], [9.281, 7.816, 6.822], [8.317, 8.908, 1.252], [3.738, 12.555, 13.247], [8.181, 12.734, 11.274], [13.011, 4.376, 10.655], [5.841, 0.558, 3.573], [6.889, 2.089, 10.113], [2.446, 3.578, 7.416], [14.168, 11.193, 9.537], [5.835, 6.903, 2.898], [13.161, 3.396, 4.803], [9.538, 4.737, 10.031], [4.063, 1.206, 0.539], [8.129, 12.356, 3.328], [0.651, 2.315, 8.128], [8.131, 14.053, 0.387], [0.996, 3.189, 1.593], [4.495, 9.036, 11.734], [3.083, 10.344, 10.343], [9.635, 6.762, 13.017], [11.01, 12.056, 1.364], [13.539, 1.458, 13.242], [0.224, 11.669, 0.631], [2.302, 2.118, 11.689], [4.593, 10.119, 4.737], [12.592, 0.302, 9.174], [7.931, 11.537, 5.594], [6.081, 12.197, 10.367], [13.134, 13.478, 4.503], [4.459, 12.803, 7.375]]}}, "structure_relaxed_by_dft": {"cubic_cell_side_angstrom": 14.394, "positions_angstrom": {"As": [[10.168, 3.623, 6.654], [0.525, 6.593, 6.758], [3.81, 5.941, 2.484], [13.912, 4.049, 13.997]], "Ge": [[11.474, 13.647, 2.784], [1.918, 11.059, 12.108], [10.307, 8.564, 2.372], [12.993, 6.676, 1.23], [12.117, 7.584, 4.57], [6.397, 0.842, 1.24], [4.742, 9.04, 2.697], [11.757, 11.445, 10.082], [2.82, 5.827, 11.235], [9.7, 8.996, 8.846], [4.222, 2.253, 13.017], [13.845, 2.16, 2.798]], "Se": [[6.006, 0.097, 7.122], [11.259, 9.797, 4.177], [9.406, 14.268, 3.821], [13.091, 12.406, 0.106], [2.896, 3.708, 10.19], [12.612, 7.368, 6.873], [10.304, 6.433, 3.444], [0.682, 0.314, 13.646], [0.608, 0.103, 3.156], [7.959, 4.541, 6.24], [11.729, 8.504, 0.461], [11.201, 2.914, 10.985], [8.203, 6.743, 0.459], [5.656, 10.532, 1.07], [5.325, 2.0, 8.381], [8.253, 5.331, 11.622], [0.263, 6.406, 13.976], [5.209, 4.395, 13.346], [7.75, 2.818, 0.958], [6.739, 9.691, 5.321], [7.843, 6.3, 7.762], [5.779, 0.855, 11.898], [2.046, 3.429, 4.617], [2.754, 8.062, 1.899], [13.55, 3.766, 8.256], [10.795, 14.379, 6.978], [10.995, 9.95, 11.775], [10.426, 11.12, 8.124], [11.853, 1.388, 1.612], [5.473, 2.826, 3.786], [1.085, 12.078, 6.887], [11.387, 8.124, 10.339], [6.518, 10.461, 8.773], [8.04, 12.111, 13.216], [9.179, 1.573, 7.486], [1.486, 7.823, 8.598], [1.783, 8.39, 5.623], [10.687, 2.986, 4.372], [0.826, 7.071, 10.773], [11.513, 13.748, 10.659], [0.569, 12.593, 10.869], [0.525, 10.361, 5.338], [14.082, 7.135, 3.3], [2.735, 13.393, 5.878], [0.632, 9.494, 13.358], [7.674, 8.895, 10.105], [7.53, 3.758, 3.139], [3.204, 5.582, 13.596], [3.182, 5.518, 4.812], [4.762, 6.907, 10.381], [3.54, 11.682, 1.131], [11.899, 4.61, 0.831], [9.254, 7.948, 6.749], [8.245, 8.973, 1.203], [3.373, 12.502, 13.358], [8.121, 12.892, 11.007], [13.281, 3.911, 10.594], [6.063, 0.544, 3.613], [6.752, 2.159, 10.216], [2.534, 2.879, 6.896], [14.009, 10.903, 9.516], [5.912, 7.001, 3.085], [13.049, 3.361, 4.691], [9.747, 4.576, 10.039], [4.103, 1.005, 0.65], [8.142, 12.36, 3.213], [0.577, 1.942, 7.692], [8.238, 14.032, 0.187], [0.981, 3.367, 1.472], [4.606, 8.818, 11.685], [3.244, 10.209, 10.335], [9.607, 6.879, 12.923], [11.001, 11.979, 1.186], [12.965, 1.107, 13.651], [0.3, 10.882, 0.846], [2.033, 2.329, 12.032], [4.505, 10.277, 4.724], [12.451, 0.094, 8.64], [7.856, 11.7, 5.525], [5.983, 12.149, 10.323], [13.301, 13.39, 4.329], [4.4, 12.88, 7.57]]}}, "run_times": ["melt and quench on a learned NEP in LAMMPS, and an anneal on PET-MAD-S 1.6, 6 runs (97 to 102 atoms): 839 to 1,099 s each on 4 vCPUs (AMD EPYC).", "r²SCAN+rVV10 relaxation in VASP, 6 runs (97 to 102 atoms): 472 to 1,533 s each on 16 vCPUs (AMD EPYC, Intel Xeon).", "r²SCAN response to a field in VASP, 4 runs (97 to 102 atoms): 1,685 to 1,983 s each on 16 vCPUs (AMD EPYC).", "r²SCAN+rVV10 force constants in VASP, 4 runs (97 to 102 atoms): 505 to 876 s each on 16 vCPUs (AMD EPYC, Intel Xeon).", "r²SCAN+rVV10 elastic constants in VASP, 6 runs (97 to 102 atoms): 656 to 1,547 s each on 16 vCPUs (AMD EPYC, Intel Xeon).", "HSE06 levels in VASP, 4 runs (97 to 102 atoms): 211 to 247 s each on 16 vCPUs (AMD EPYC, Intel Xeon).", "r²SCAN optical spectrum in VASP, 4 runs (97 to 102 atoms): 458 to 760 s each on 16 vCPUs (AMD EPYC)."]}